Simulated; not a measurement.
{"formula": "Tl2NiGeO6", "space_group": "C2/m", "property": "effective masses", "method": {"name": "r²SCAN+U without spin–orbit coupling or phonons, as the bare bands' conductivity masses, averaged over each edge's carriers at 300 K", "program": "The DFT code and BoltzTraP2 26.3.1"}, "notes": ["A carrier's mass is the harmonic mean over directions.", "The distance to the next band is the least at one k-point, among the states within 0.1 eV of the edge.", "The masses are averaged over magnetic domains.", "The moments are held in their order, which a real crystal may have lost at 300 K. Another order, even of nearly the same energy, can halve or double a heavy mass.", "These masses can depend strongly on the U, and with the same U two codes differed by a quarter in one of our tests. Real carriers in such a crystal may hop as small polarons, which are left out.", "The remaining notes are on the crystal's structure and ground state.", "In our tests on oxides of divalent Mn or Ni, the gap in r²SCAN with a U was mostly too narrow, by up to 1.8 eV.", "r²SCAN+U can choose the wrong magnetic order, or give one to a crystal that really has none."], "caution": "Some of these results are doubtful; see the notes after them.", "values": {"electron_mass_mₑ": 0.21, "electron_masses_by_direction_mₑ": {"at 3° from the normal to the bc plane": 0.23, "across that direction": 0.2}, "electron_density_of_states_mass_mₑ": 0.2, "effective_density_of_conduction_states_at_300_K_per_cm3": 2.3e+18, "distance_to_the_next_conduction_band_of_its_spin_eV": 1.89, "hole_mass_mₑ": 3.3, "hole_masses_by_direction_mₑ": {"along b": 2.1, "at 12° from c": 3.2, "at 12° from the normal to the bc plane": 8.5}, "hole_density_of_states_mass_mₑ": 3.8, "effective_density_of_valence_states_at_300_K_per_cm3": 1.8e+20, "distance_to_the_next_valence_band_of_its_spin_eV": 0.12}, "structure": {"cell": {"a": 9.405, "b": 5.431, "c": 5.279, "beta": 124}, "sites": [["Tl", "4i", 0.2495, 0, 0.727], ["Ni", "2a", 0, 0, 0], ["Ge", "2d", 0, 0.5, 0.5], ["O", "4i", 0.2659, 0, 0.1413], ["O", "8j", 0.0677, 0.2572, 0.3308]], "relaxed_in": "r²SCAN+U (U = 2.4 eV on Ni)", "starting_structure": "a calculated one from the Alexandria database"}, "ground_state": {"method": "r²SCAN+U", "program": "dft", "energy_above_hull_meV_per_atom": 53, "magnetic_order": "antiferromagnetic"}, "notes_on_the_results": {"notes": ["The gap of these bands, 0.60 eV, is well under HSE06's, 1.47, but HSE06 can overstate the gaps of such compounds, so either may be the nearer.", "The real crystal may be a metal, without these band edges.", "The magnetic cell is twice as large as the crystal's primitive cell. That folds the bands, so the next band can be the same one, brought from another wavevector.", "The remaining notes are on the crystal's structure and ground state.", "The crystal's relaxation began in space group C2 with 10 atoms in the primitive cell, and ended within 0.03 Å of the higher symmetry of space group C2/m."], "on_the_method": {"known_error": "We have no test on magnets or on bands as narrow as its holes', whose masses depend strongly on the functional and the U, and whose real carriers often hop as small polarons."}}, "run_times": {"this_property": ["r²SCAN+U single point with band energies, 5 runs (20 atoms, 192 k-points, spin-polarised): from 38 s (bands at 122 k-points) to 2.3 min (bands at 297 k-points) on 16 vCPUs (Intel Xeon), summing to 6.6 min.", "BoltzTraP2, band interpolation and Boltzmann transport (20 atoms, 8 bands, 559 irreducible k-points): 8 s on 4 vCPUs (AMD EPYC).", "Together these used 1.8 vCPU-hours."]}}